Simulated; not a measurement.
{"material": "amorphous SiO₂/largely crystalline HfO₂ with an oxide layer of 75% Tb and 25% Y", "family": "dipole layers between amorphous silica and largely crystalline hafnia", "design": {"dopant": "Tb", "codopant": "Y", "share": 25}, "added_cations_1e14_per_cm2": {"Tb": 5.44, "Y": 1.81}, "method": "Learned potentials made this structure. NEP89 quenched the two films, and PET-MAD relaxed them, and then, with every mass set to 25 u, melted the middle of the stack at 5000 K, held it at 3200 K for 4.5 ps, cooled it to 1400 K in 9 ps and then to 100 K, and relaxed it. r²SCAN in our DFT code at 500 eV (PAW, Γ point, dipole correction) then relaxed it for up to 12 steps, towards 0.12 eV/Å. Atoms tagged 0 stayed where the potentials put them, and those tagged 2 moved as one body. The undoped stacks' and crystalline oxides' values were calculated beforehand in our DFT code, with the same PAW files. A threshold shift is the vacuum step of a blank, which is the same stack with a layer of HfO₂, less this stack's. The learned potential is poor for open 4f shells, so it melted Y in place of Tb, and only the DFT relaxation tells the two apart. There Tb is trivalent, with its 4f electrons held in the core, so their levels are left out of the gap.", "check_against_measurements": "This method missed its check: for six elements, differences between mean shifts were 0.32 V off, where 0.25 was allowed and predicting no change gives 0.44. That supports a large change's direction, and not its size. The other quantities are unchecked. No measured shift was compared for Tb. Measured with Y alone, in other stacks: −0.14 V for 0.1 nm of its oxide, and −0.22 V for 0.7 nm (Zheng et al., IEEE Transactions on Electron Devices, 2022).", "limits": "There is no silicon channel, gate metal or fixed charge, and the layer was put at the interface by hand. The potentials have no explicit long-range electrostatics. PET-MAD's energies favour large dipoles more than r²SCAN's do, so it probably exaggerates differences between layers. The slab's free faces can set its gap. The melt's height is fixed by an assumed volume for each oxide, which the added thickness mostly repeats.", "note": "This is one small glass. Its step scatters from glass to glass by 0.6 to 1.2 V, depending on the layer, so only the mean of many is a prediction. A state's shares are as our DFT code divides it among the atoms, and another division would give other shares.", "caution": "Some of these results are doubtful; see the notes after them.", "zero_of_the_shifts": "The blank only adds HfO₂ to HfO₂, which should shift nothing, yet its vacuum step lies 0.26 ± 0.05 V from that of the stack with no layer, for an unknown cause. So the zero of these shifts is unsure by about that much, and those from the blank were mostly more negative than the measured ones.", "threshold_shift_of_all_cells_V": {"mean": -0.45, "standard_error": 0.07, "cells": 126, "mean_from_the_stack_with_no_layer": -0.193}, "r2SCAN": {"vacuum_step_hafnia_less_silica_eV": -0.135, "slab_gap_eV": 3.708, "highest_filled_state_shares": {"Si": 0.01, "O": 0.95, "Hf": 0.01, "Y": 0.02, "Tb": 0.02}, "lowest_empty_state_shares": {"Si": 0.28, "O": 0.65, "Hf": 0.0, "Y": 0.0, "Tb": 0.06}, "threshold_shift_V": -1.113, "largest_force_left_eV_per_angstrom": 0.264, "dopants": {"Tb": {"effective_coordination_number": 4.95, "oxygen_bond_angstrom": 2.269, "share_of_its_oxygens_on_Si": 0.46, "share_of_its_oxygens_on_Hf": 0.46}, "Y": {"effective_coordination_number": 5.27, "oxygen_bond_angstrom": 2.283, "share_of_its_oxygens_on_Si": 0.33, "share_of_its_oxygens_on_Hf": 0.44}}, "Si_O_Si_bridges": 43, "oxygens_on_one_Si": 10, "O_O_bonds": 0}, "structure_from_the_learned_potentials": {"cell_angstrom": [10.5, 10.5, 29.0], "elements": "Si O O O O O O Si O Si O O Si O Si Si O O O O O O O Si O Si Si Si O Si O O Si O Si O O O Si Si O O O O O O Si Si O O O O O O Si Si O O O O O Si Si O O O O Si O Si O Si Hf O O Hf O O Hf Hf Hf O O Hf O O Hf O O O O O O Hf Hf O O Hf O O O O O O O O Hf O O Hf O O Hf Hf O O Hf O O O O O O Hf O Hf O O O Hf O O O Hf Hf Hf Hf O O O O O Hf Hf Y O Tb O Tb O O O O Tb O O Y Tb Tb O O O O Tb", "tags": "11101010101011101001100101010110001111101001011000011100110100110100000121111222111222112121221211121112111222122122121122212111121221212121222211111111111111111111", "positions_angstrom": [[10.177, 5.762, 12.537], [4.668, 8.423, 10.203], [6.292, 7.128, 15.938], [4.388, 4.452, 5.989], [2.742, 7.882, 11.632], [7.135, 4.186, 5.922], [2.827, 3.525, 11.248], [8.097, 5.47, 6.298], [8.354, 9.431, 11.56], [2.338, 1.19, 5.734], [6.066, 2.85, 12.006], [5.652, 2.505, 7.367], [5.282, 7.025, 9.428], [6.71, 6.394, 9.923], [8.179, 0.322, 12.44], [0.326, 8.301, 8.359], [8.339, 1.639, 11.436], [5.387, 7.601, 7.967], [7.51, 8.94, 6.9], [3.706, 0.788, 11.981], [8.021, 8.407, 14.514], [2.685, 3.723, 7.702], [7.8, 0.941, 7.491], [1.175, 3.371, 10.947], [9.202, 10.196, 5.345], [5.987, 1.977, 13.411], [0.176, 9.542, 5.676], [1.568, 8.122, 12.777], [9.549, 5.746, 5.597], [2.879, 1.846, 11.173], [9.1, 0.47, 13.708], [5.148, 8.707, 5.705], [6.307, 1.23, 8.139], [0.181, 9.492, 7.291], [3.05, 7.751, 10.053], [0.963, 6.64, 13.222], [9.754, 8.443, 9.543], [3.774, 6.344, 9.594], [7.332, 5.093, 9.057], [5.132, 10.328, 5.962], [7.086, 2.402, 14.51], [1.743, 5.409, 5.762], [5.978, 4.854, 8.203], [0.283, 4.563, 11.564], [0.517, 6.892, 7.569], [3.191, 1.597, 9.556], [6.481, 8.426, 14.992], [0.481, 6.482, 5.995], [0.49, 7.967, 5.209], [2.345, 2.781, 5.276], [3.814, 0.568, 5.416], [6.375, 1.519, 9.713], [1.858, 8.342, 9.153], [9.218, 5.264, 13.683], [2.765, 4.144, 6.131], [6.256, 7.944, 6.637], [7.652, 3.864, 10.059], [5.892, 9.778, 15.7], [8.501, 5.274, 7.873], [1.242, 1.827, 11.589], [6.557, 0.323, 5.299], [7.849, 10.387, 6.23], [7.117, 2.502, 10.805], [0.382, 8.914, 11.989], [1.267, 0.123, 5.104], [1.003, 3.014, 9.343], [5.297, 0.058, 7.587], [2.272, 2.344, 8.447], [1.971, 1.234, 7.317], [5.749, 4.013, 6.813], [7.004, 6.656, 6.018], [9.563, 8.41, 11.176], [10.004, 2.191, 23.46], [4.323, 5.656, 18.282], [4.613, 0.382, 19.913], [0.613, 5.693, 19.841], [8.23, 0.632, 16.45], [3.606, 3.94, 23.887], [2.164, 7.439, 22.365], [4.755, 5.688, 23.453], [3.228, 3.873, 18.438], [4.653, 7.416, 20.001], [3.013, 3.935, 16.402], [10.002, 5.691, 23.469], [6.004, 5.689, 21.868], [6.046, 0.438, 23.835], [0.531, 2.184, 19.718], [1.892, 2.128, 18.233], [8.855, 7.442, 23.896], [4.463, 2.173, 18.106], [8.858, 0.447, 23.895], [1.885, 0.45, 20.208], [8.856, 3.939, 23.891], [4.753, 9.186, 23.459], [0.513, 9.227, 19.7], [0.754, 9.184, 21.884], [9.403, 6.838, 11.552], [8.295, 3.793, 18.396], [2.783, 7.223, 16.439], [0.797, 3.942, 23.834], [7.17, 7.457, 20.213], [7.378, 5.72, 18.3], [7.144, 3.881, 20.192], [3.282, 9.187, 22.071], [9.897, 0.431, 20.019], [1.87, 9.222, 18.261], [3.171, 7.379, 18.467], [8.534, 2.192, 22.072], [0.798, 0.441, 23.834], [7.42, 7.441, 22.362], [6.998, 2.164, 18.184], [3.606, 7.439, 23.886], [10.005, 9.19, 23.471], [5.802, 5.687, 19.736], [8.533, 9.193, 22.084], [3.278, 5.689, 22.07], [8.422, 0.468, 18.533], [0.761, 2.19, 21.878], [0.73, 3.599, 15.007], [7.149, 0.486, 20.22], [0.752, 5.694, 21.882], [3.285, 2.188, 22.077], [6.047, 3.946, 23.834], [5.718, 2.172, 19.799], [3.607, 0.437, 23.89], [5.737, 9.13, 19.75], [1.9, 3.923, 20.204], [9.901, 7.343, 19.66], [9.858, 4.172, 19.649], [7.42, 0.442, 22.367], [1.916, 7.41, 20.186], [8.532, 5.692, 22.081], [6.046, 7.435, 23.83], [8.366, 7.589, 18.368], [7.417, 3.942, 22.362], [3.151, 0.392, 18.462], [4.753, 2.189, 23.466], [0.481, 0.845, 15.592], [6.007, 2.195, 21.883], [9.651, 9.361, 18.049], [0.796, 7.441, 23.843], [6.007, 9.185, 21.877], [2.168, 3.939, 22.361], [2.17, 0.438, 22.363], [2.272, 2.072, 15.373], [7.133, 9.219, 18.29], [3.74, 8.948, 15.658], [9.393, 7.083, 16.671], [8.075, 5.962, 15.439], [3.447, 0.47, 16.419], [6.506, 0.417, 12.786], [4.648, 3.902, 19.992], [8.536, 4.057, 16.437], [4.728, 9.493, 12.217], [1.657, 5.548, 18.155], [4.354, 9.049, 18.089], [9.377, 2.354, 15.173], [1.53, 5.411, 15.939], [9.606, 9.655, 15.655], [2.324, 8.949, 13.895], [9.594, 2.167, 18.248], [4.648, 1.839, 14.292], [5.271, 8.3, 13.845], [5.899, 1.344, 16.258]]}, "structure_after_r2SCAN": {"cell_angstrom": [10.5, 10.5, 29.0], "elements": "Si O O O O O O Si O Si O O Si O Si Si O O O O O O O Si O Si Si Si O Si O O Si O Si O O O Si Si O O O O O O Si Si O O O O O O Si Si O O O O O Si Si O O O O Si O Si O Si Hf O O Hf O O Hf Hf Hf O O Hf O O Hf O O O O O O Hf Hf O O Hf O O O O O O O O Hf O O Hf O O Hf Hf O O Hf O O O O O O Hf O Hf O O O Hf O O O Hf Hf Hf Hf O O O O O Hf Hf Y O Tb O Tb O O O O Tb O O Y Tb Tb O O O O Tb", "tags": "11101010101011101001100101010110001111101001011000011100110100110100000121111222111222112121221211121112111222122122121122212111121221212121222211111111111111111111", "positions_angstrom": [[10.007, 5.502, 12.474], [4.373, 8.088, 10.273], [6.14, 6.71, 15.319], [4.388, 4.452, 5.989], [2.136, 6.827, 11.172], [7.135, 4.186, 5.922], [2.585, 3.324, 11.378], [8.097, 5.47, 6.298], [8.375, 9.272, 11.391], [2.338, 1.19, 5.734], [6.2, 2.803, 12.023], [5.652, 2.505, 7.367], [5.19, 6.864, 9.353], [6.642, 6.339, 9.926], [8.224, 0.165, 12.231], [0.326, 8.301, 8.359], [8.42, 1.531, 11.299], [5.387, 7.601, 7.967], [7.51, 8.94, 6.9], [3.388, 0.631, 12.103], [8.262, 7.785, 14.136], [2.685, 3.723, 7.702], [7.8, 0.941, 7.491], [0.989, 3.194, 10.876], [9.202, 10.196, 5.345], [6.127, 1.798, 13.329], [0.176, 9.542, 5.676], [1.594, 7.556, 12.535], [9.549, 5.746, 5.597], [2.661, 1.662, 11.175], [9.12, 0.136, 13.515], [5.148, 8.707, 5.705], [6.307, 1.23, 8.139], [0.181, 9.492, 7.291], [2.863, 7.355, 9.86], [0.794, 6.291, 13.285], [9.782, 8.304, 9.548], [3.724, 6.116, 9.208], [7.337, 5.081, 9.068], [5.132, 10.328, 5.962], [7.22, 2.098, 14.474], [1.743, 5.409, 5.762], [5.978, 4.854, 8.203], [0.072, 4.367, 11.432], [0.517, 6.892, 7.569], [3.161, 1.576, 9.578], [6.679, 7.892, 14.314], [0.481, 6.482, 5.995], [0.49, 7.967, 5.209], [2.345, 2.781, 5.276], [3.814, 0.568, 5.416], [6.365, 1.501, 9.709], [1.877, 8.328, 9.044], [9.045, 4.837, 13.518], [2.765, 4.144, 6.131], [6.256, 7.944, 6.637], [7.677, 3.816, 10.014], [6.06, 9.269, 14.978], [8.501, 5.274, 7.873], [0.989, 1.588, 11.332], [6.557, 0.323, 5.299], [7.849, 10.387, 6.23], [7.188, 2.45, 10.774], [0.412, 8.591, 12.039], [1.267, 0.123, 5.104], [0.959, 2.996, 9.243], [5.297, 0.058, 7.587], [2.272, 2.344, 8.447], [1.971, 1.234, 7.317], [5.749, 4.013, 6.813], [7.004, 6.656, 6.018], [9.572, 8.202, 11.176], [10.119, 1.497, 23.132], [4.44, 4.955, 17.92], [4.726, -0.321, 19.504], [0.738, 5.006, 19.535], [8.334, -0.05, 16.192], [3.721, 3.246, 23.559], [2.278, 6.744, 22.037], [4.869, 4.994, 23.125], [3.33, 3.178, 18.084], [4.741, 6.719, 19.657], [3.045, 3.259, 16.083], [10.117, 4.996, 23.141], [6.119, 4.995, 21.54], [6.161, -0.256, 23.507], [0.683, 1.48, 19.398], [2.025, 1.41, 17.899], [8.969, 6.747, 23.568], [4.59, 1.493, 17.746], [8.972, -0.247, 23.567], [2.012, -0.251, 19.864], [8.97, 3.245, 23.563], [4.868, 8.491, 23.131], [0.653, 8.547, 19.399], [0.868, 8.489, 21.556], [9.316, 6.634, 11.497], [8.457, 3.135, 18.131], [2.863, 6.509, 16.079], [0.912, 3.248, 23.506], [7.264, 6.759, 19.882], [7.425, 5.066, 17.899], [7.249, 3.238, 19.874], [3.396, 8.493, 21.743], [10.022, -0.245, 19.73], [1.995, 8.508, 17.942], [3.257, 6.66, 18.119], [8.648, 1.497, 21.744], [0.912, -0.254, 23.506], [7.534, 6.746, 22.034], [7.145, 1.528, 17.885], [3.72, 6.744, 23.558], [10.12, 8.495, 23.143], [5.896, 4.992, 19.401], [8.647, 8.498, 21.756], [3.393, 4.994, 21.742], [8.546, -0.198, 18.26], [0.875, 1.495, 21.55], [0.886, 2.894, 14.563], [7.25, -0.19, 19.899], [0.867, 4.999, 21.554], [3.399, 1.493, 21.749], [6.162, 3.251, 23.506], [5.828, 1.492, 19.468], [3.721, -0.258, 23.562], [5.827, 8.427, 19.416], [2.023, 3.226, 19.86], [10.028, 6.645, 19.357], [9.98, 3.484, 19.388], [7.535, -0.253, 22.039], [2.037, 6.71, 19.862], [8.646, 4.997, 21.753], [6.16, 6.741, 23.502], [8.486, 6.952, 18.113], [7.532, 3.247, 22.034], [3.264, -0.32, 18.052], [4.868, 1.494, 23.138], [0.658, 0.145, 15.315], [6.122, 1.501, 21.555], [9.768, 8.685, 17.788], [0.911, 6.746, 23.515], [6.122, 8.49, 21.549], [2.283, 3.244, 22.033], [2.284, -0.257, 22.035], [2.45, 1.391, 14.964], [7.228, 8.556, 17.962], [4.084, 8.098, 15.344], [9.326, 6.511, 16.349], [7.913, 5.284, 15.304], [3.632, -0.291, 16.019], [6.56, 0.31, 12.546], [4.752, 3.211, 19.651], [8.974, 3.557, 16.27], [4.715, 9.386, 12.126], [1.755, 4.88, 17.832], [4.493, 8.298, 17.686], [9.58, 1.734, 15.053], [1.521, 4.722, 15.601], [9.717, 8.984, 15.39], [2.818, 8.291, 13.284], [9.732, 1.486, 17.937], [4.789, 1.511, 14.154], [5.7, 7.779, 13.016], [6.024, 0.688, 15.983]]}, "notes_on_the_results": {"known_limit": "Where our DFT code holds a lanthanide's 4f shell in the core, it uses pslibrary's PAW files with an added f projector. That projector was set by agreement with VASP, so a repeat in VASP isn't wholly independent. "}, "run_times": ["melt and quench of 2 cells with the learned potential PET-MAD, 64 runs (164 atoms): 2,499 to 4,549 s each on 4 vCPUs (AMD EPYC, Intel Xeon).", "r²SCAN relaxation in our DFT code, 127 runs (164 atoms): 147 to 1,082 s each on 16 vCPUs (AMD EPYC, Intel Xeon).", "HSE06 single point in our DFT code, 4 runs (164 atoms): 562 to 1,181 s each on 16 vCPUs (AMD EPYC, Intel Xeon)."]}